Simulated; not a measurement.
{"formula": "K2Ag4S3", "space_group": "C2/m", "property": "point defect", "of": {"defect": "Cd on Ag's site", "site": ["Ag", "4i", 0.092, 0, 0.0111]}, "method": {"name": "HSE06 supercell at one k-point, with the atoms held where r²SCAN left them after a search in PBEsol, and corrected for its size", "program": "VASP 6.6.1, with our DFT code for the band gap and the permittivities, and pydefect 0.10.1 for the correction"}, "notes": ["Only the nearest neighbours are listed, so longer bonds may be left out.", "A shallow level's depth isn't the hybrid's own, since the model takes its mass and permittivity from the study in r²SCAN.", "The remaining notes are on the crystal's structure and ground state.", "r²SCAN puts Cu's and Ag's filled d levels too high, so such a compound's gap is typically 0.6 to 1.1 eV too narrow, and can close."], "values": {"host_band_gap_eV": 0.88, "stable_charges": [1, 0], "transition_levels": [{"charges": "+1/0", "above_valence_band_eV": 0.86, "below_conduction_band_eV": 0.02, "kind": "shallow donor"}]}, "structure": {"cell": {"a": 17.573, "b": 4.265, "c": 11.586, "beta": 108.25}, "sites": [["K", "4i", 0.1679, 0, 0.3404], ["K", "4i", 0.3134, 0, 0.1587], ["Ag", "4i", 0.092, 0, 0.0111], ["Ag", "4i", 0.0888, 0, 0.5848], ["Ag", "4i", 0.4777, 0, 0.8677], ["Ag", "4i", 0.4868, 0, 0.6223], ["S", "4i", 0.0332, 0, 0.7753], ["S", "4i", 0.3378, 0, 0.886], ["S", "4i", 0.354, 0, 0.4595]], "relaxed_in": "r²SCAN", "starting_structure": "a measured one from the Crystallography Open Database"}, "ground_state": {"method": "r²SCAN", "program": "our DFT code", "energy_above_hull_meV_per_atom": 0, "magnetic_order": "none"}, "notes_on_the_results": {"notes": ["Charges from +1 to −1 were calculated, in a supercell of 54 atoms whose images lie 10.9 Å apart. There, at one mean-value k-point, away from Γ, VASP relaxed twelve defect structures with PBEsol, and then, with r²SCAN, the best at each charge that the defect held. A relaxation stops, often at its first step in the second functional, once it is predicted to gain under 4 meV more in the first or 8 meV in the second, and that gain is counted. One that runs out of steps may have up to 50 meV left. The size correction (after Kumagai and Oba) uses a static permittivity of 8 to 22 by axis, from our DFT code's perturbation theory with r²SCAN. That functional gives this crystal a direct gap of only 0.38 eV, so the permittivity is a rough one, from a coarse k-mesh that avoids the points of high symmetry. Of three sites it is on the one that is lowest at a charge of +1, by 0.00 and 0.06 eV in PBEsol. Its other charges were started only there, and on another site its levels may differ. Of the four sites that Ag has, only three were calculated.", "VASP then ran HSE06 on three of the defect's structures and on the perfect cell, with the atoms held. Those are the states that were stable in r²SCAN or might become so, and the hybrid hasn't tested any other charge. The valence-band top is the perfect cell's highest level, moved by r²SCAN's step from its k-point to the true top, and the gap of 0.9 eV is HSE06's by our DFT code.", "As the Fermi level rises through the gap, the defect's charge goes from +1 to 0. (+1/0) is shallow: no deeper state of its electron was found, and a hydrogen-like model with a calculated band mass of 0.32 free-electron masses binds it by roughly 0.022 eV. No negative state was found to be stable in the gap (though the crossing (+1/−1) lies only 0.09 eV inside the conduction band).", "Counting from the valence-band top, the study from r²SCAN's energies, in the same gap, has (+1/0) shallow, about 0.022 eV from the conduction-band bottom by a hydrogen-like model.", "At a charge of +1, it has 3 S at 2.50 to 2.53 Å and 4 Ag at 3.04 to 3.18 Å, where Ag had 3 S at 2.56 to 2.60 Å and 4 Ag at 3.02 to 3.04 Å."], "on_the_method": {"known_error": "Twenty donors' levels were 0.13 eV from measured ones on average, but the eight deeper than 0.1 eV were 0.3 off and the worst 1.2."}}, "run_times": {"this_property": ["Our DFT code, r²SCAN single point (18 atoms, 36 k-points): 22 s on 4 vCPUs (Intel Xeon).", "Our DFT code, HSE06 single point, 2 runs (18 atoms, 60 k-points): 3.1 to 3.4 min each on 32 vCPUs (Intel Xeon).", "Our DFT code, r²SCAN single point with band energies (18 atoms, 60 k-points, bands at 4 k-points): 51 s on 4 vCPUs (Intel Xeon).", "Our DFT code, r²SCAN DFPT permittivity and Born charges with their ground state (18 atoms, 25 k-points): 9.2 min on 16 vCPUs (Intel Xeon).", "Our DFT code, r²SCAN DFPT Γ-point phonons with their ground state (18 atoms, 25 k-points): 14 min on 16 vCPUs (AMD EPYC).", "pydefect, finite-size charge corrections, 14 runs: 2 to 4 s each on 4 vCPUs, summing to 34 s.", "Its runs, timed or not, include those on the perfect crystal, and the semilocal search for the defect's structures."]}}